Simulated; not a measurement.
{"material": "amorphous Lu₀.₉Ga₀.₁O₁.₅ on GaN", "family": "amorphous insulators on GaN and silicon carbide", "design": {"channel": "GaN", "host": "Lu", "guest": "Ga", "share": 0.1, "nitrogen": 0}, "what": "one periodic stack of amorphous Lu₀.₉Ga₀.₁O₁.₅ and GaN(0001), with two interfaces", "formula": "Ga124Lu38H18N120O72", "method": "Quenched from the melt with the learned potential PET-MAD, and partly relaxed in r²SCAN with the channel's inner planes held. The barriers use this stack's line-up, HSE06 edges for the channel, and dielectric-dependent PBE0 edges for the vibrating glass. The channel is two mirrored halves, whose backs are capped with hydrogen and face each other across a gap.", "check_against_measurements": {"summary": "Barriers for holes were compared with 18 photoemission values from three groups, mostly of simple oxides on GaN. A change of insulator within one group's values was 0.63 eV off, against 1.03 eV for predicting no change, but among the metal oxides alone it was hardly better than predicting no change. Barriers for electrons failed the same check (1.6 eV off, no better than no change), and oxynitrides, the interface's own dipole and the other properties are unchecked.", "properties": {"barrier for holes": {"bar": "missed, with an error in a change of 0.63 eV, where 0.5 was allowed and predicting no change gives 1.03", "least_change_taken_as_resolved": "0.65 eV"}}, "failed": {"barrier for electrons": "an error in a change of 1.63 eV, against a bar of 0.50 and 1.60 for predicting no change"}}, "known_limit": "Against 12 measured cases on GaN and SiC, ten of this method's conduction edges were within about 0.8 eV, as often high as low. MgO's was about 3 eV too low, and that of an oxide of Al and Ti 1.5 eV too high. So a change in the barrier for electrons between insulators was no better than predicting none.", "caveats": ["By our own rule, a cell is partly crystallised if its cations' strongest Bragg peak is over half a perfect crystal's. Glassy ones have 0.15 to 0.4 of it, and some lie between.", "The hybrid's gaps of these glasses can miss those of real films by about 2 eV either way. Silica's is 9.9 eV against a measured 8.9 (Afanas'ev and Stesmans, 2000), and MgO's barriers on GaN are 2.3 eV for holes and 0.1 for electrons, against a measured 1.2 and 2.8 (Supardan and colleagues, 2019)."], "quench_ps": 13.8, "partly_crystallised": false, "strongest_bragg_peak_of_the_cations": 0.43, "barriers_ev": {"electrons": 0.993, "holes": 1.308}, "r2scan_gap_at_one_k_point_ev": 2.425, "largest_force_left_ev_angstrom": 0.197, "structure_from_learned_potential": {"lattice_angstrom": [[9.567, 5.524, 0.0], [-9.567, 5.524, 0.0], [0.0, 0.0, 44.941]], "sites_fractional": [["Ga", 0.0034, 0.5051, 0.6235], ["Ga", 0.1755, 0.8372, 0.6231], ["Ga", 0.0077, 0.0075, 0.6222], ["Ga", 0.1695, 0.3377, 0.6236], ["Ga", 0.3385, 0.6729, 0.6251], ["Ga", 0.3397, 0.1699, 0.624], ["Ga", 0.505, 0.5061, 0.6243], ["Ga", 0.6734, 0.8412, 0.6233], ["Ga", 0.5007, 0.9998, 0.6261], ["Ga", 0.6702, 0.3366, 0.6256], ["Ga", 0.8351, 0.6683, 0.6219], ["Ga", 0.835, 0.1794, 0.6227], ["N", 0.1718, 0.6696, 0.6098], ["N", 0.3382, 0.0038, 0.6096], ["N", 0.1743, 0.173, 0.6096], ["N", 0.3381, 0.5062, 0.6104], ["N", 0.5038, 0.837, 0.6102], ["N", 0.5063, 0.3399, 0.6105], ["N", 0.6697, 0.6723, 0.6095], ["N", 0.8396, 0.0105, 0.6101], ["N", 0.6631, 0.1682, 0.6103], ["N", 0.8347, 0.5003, 0.6096], ["N", 0.006, 0.8372, 0.6101], ["N", 0.0048, 0.3394, 0.609], ["Ga", 0.1675, 0.6667, 0.5664], ["Ga", 0.3344, 0.0007, 0.5664], ["Ga", 0.1682, 0.1679, 0.5662], ["Ga", 0.3342, 0.5012, 0.5668], ["Ga", 0.5, 0.8339, 0.5667], ["Ga", 0.5013, 0.3344, 0.5668], ["Ga", 0.6664, 0.6671, 0.5662], ["Ga", 0.8339, 0.0014, 0.5663], ["Ga", 0.6652, 0.1666, 0.5667], ["Ga", 0.8331, 0.499, 0.5663], ["Ga", 0.0011, 0.8338, 0.5662], ["Ga", 0.0008, 0.3341, 0.566], ["N", 0.0, 0.5, 0.5523], ["N", 0.1667, 0.8333, 0.5523], ["N", 0.0, 0.0, 0.5523], ["N", 0.1667, 0.3333, 0.5523], ["N", 0.3333, 0.6667, 0.5523], ["N", 0.3333, 0.1667, 0.5523], ["N", 0.5, 0.5, 0.5523], ["N", 0.6667, 0.8333, 0.5523], ["N", 0.5, 0.0, 0.5523], ["N", 0.6667, 0.3333, 0.5523], ["N", 0.8333, 0.6667, 0.5523], ["N", 0.8333, 0.1667, 0.5523], ["Ga", 0.0, 0.5, 0.5087], ["Ga", 0.1667, 0.8333, 0.5087], ["Ga", 0.0, 0.0, 0.5087], ["Ga", 0.1667, 0.3333, 0.5087], ["Ga", 0.3333, 0.6667, 0.5087], ["Ga", 0.3333, 0.1667, 0.5087], ["Ga", 0.5, 0.5, 0.5087], ["Ga", 0.6667, 0.8333, 0.5087], ["Ga", 0.5, 0.0, 0.5087], ["Ga", 0.6667, 0.3333, 0.5087], ["Ga", 0.8333, 0.6667, 0.5087], ["Ga", 0.8333, 0.1667, 0.5087], ["N", 0.1667, 0.6667, 0.4945], ["N", 0.3333, 1.0, 0.4945], ["N", 0.1667, 0.1667, 0.4945], ["N", 0.3333, 0.5, 0.4945], ["N", 0.5, 0.8333, 0.4945], ["N", 0.5, 0.3333, 0.4945], ["N", 0.6667, 0.6667, 0.4945], ["N", 0.8333, 1.0, 0.4945], ["N", 0.6667, 0.1667, 0.4945], ["N", 0.8333, 0.5, 0.4945], ["N", 0.0, 0.8333, 0.4945], ["N", 1.0, 0.3333, 0.4945], ["Ga", 0.1667, 0.6667, 0.4509], ["Ga", 0.3333, 1.0, 0.4509], ["Ga", 0.1667, 0.1667, 0.4509], ["Ga", 0.3333, 0.5, 0.4509], ["Ga", 0.5, 0.8333, 0.4509], ["Ga", 0.5, 0.3333, 0.4509], ["Ga", 0.6667, 0.6667, 0.4509], ["Ga", 0.8333, 1.0, 0.4509], ["Ga", 0.6667, 0.1667, 0.4509], ["Ga", 0.8333, 0.5, 0.4509], ["Ga", 0.0, 0.8333, 0.4509], ["Ga", 1.0, 0.3333, 0.4509], ["N", 0.0, 0.5, 0.4367], ["N", 0.1667, 0.8333, 0.4367], ["N", 0.0, 0.0, 0.4367], ["N", 0.1667, 0.3333, 0.4367], ["N", 0.3333, 0.6667, 0.4367], ["N", 0.3333, 0.1667, 0.4367], ["N", 0.5, 0.5, 0.4367], ["N", 0.6667, 0.8333, 0.4367], ["N", 0.5, 0.0, 0.4367], ["N", 0.6667, 0.3333, 0.4367], ["N", 0.8333, 0.6667, 0.4367], ["N", 0.8333, 0.1667, 0.4367], ["Ga", 0.0, 0.5, 0.3932], ["Ga", 0.1667, 0.8333, 0.3932], ["Ga", 0.0, 0.0, 0.3932], ["Ga", 0.1667, 0.3333, 0.3932], ["Ga", 0.3333, 0.6667, 0.3932], ["Ga", 0.3333, 0.1667, 0.3932], ["Ga", 0.5, 0.5, 0.3932], ["Ga", 0.6667, 0.8333, 0.3932], ["Ga", 0.5, 0.0, 0.3932], ["Ga", 0.6667, 0.3333, 0.3932], ["Ga", 0.8333, 0.6667, 0.3932], ["Ga", 0.8333, 0.1667, 0.3932], ["N", 0.1667, 0.6667, 0.3789], ["N", 0.3333, 1.0, 0.3789], ["N", 0.1667, 0.1667, 0.3789], ["N", 0.3333, 0.5, 0.3789], ["N", 0.5, 0.8333, 0.3789], ["N", 0.5, 0.3333, 0.3789], ["N", 0.6667, 0.6667, 0.3789], ["N", 0.8333, 1.0, 0.3789], ["N", 0.6667, 0.1667, 0.3789], ["N", 0.8333, 0.5, 0.3789], ["N", 0.0, 0.8333, 0.3789], ["N", 1.0, 0.3333, 0.3789], ["H", 0.3333, 1.0, 0.3562], ["H", 0.1667, 0.1667, 0.3562], ["H", 0.3333, 0.5, 0.3562], ["H", 0.5, 0.8333, 0.3562], ["H", 0.6667, 0.6667, 0.3562], ["H", 0.6667, 0.1667, 0.3562], ["H", 0.8333, 0.5, 0.3562], ["H", 0.0, 0.8333, 0.3562], ["H", 1.0, 0.3333, 0.3562], ["Ga", 0.9897, 0.4947, 0.0002], ["Ga", 0.1704, 0.8316, 0.0009], ["Ga", 0.9963, 0.9996, 0.0025], ["Ga", 0.1634, 0.3334, 0.0013], ["Ga", 0.3302, 0.6672, 0.0002], ["Ga", 0.3246, 0.1643, 0.9987], ["Ga", 0.4944, 0.4987, 0.0003], ["Ga", 0.6616, 0.8288, 0.9994], ["Ga", 0.4933, 0.9979, 0.9994], ["Ga", 0.6592, 0.3294, 0.9992], ["Ga", 0.8275, 0.6628, 0.0025], ["Ga", 0.8312, 0.1664, 0.9997], ["N", 0.1605, 0.6609, 0.0142], ["N", 0.3308, 0.0004, 0.0146], ["N", 0.1624, 0.1668, 0.0152], ["N", 0.33, 0.501, 0.0144], ["N", 0.496, 0.833, 0.014], ["N", 0.4943, 0.3309, 0.0137], ["N", 0.6622, 0.6653, 0.015], ["N", 0.8268, 0.9975, 0.0142], ["N", 0.6624, 0.1644, 0.0131], ["N", 0.825, 0.4944, 0.0148], ["N", 0.0001, 0.831, 0.0139], ["N", 0.9946, 0.3312, 0.0149], ["Ga", 0.166, 0.6656, 0.0578], ["Ga", 0.3335, 0.0006, 0.0578], ["Ga", 0.1671, 0.1671, 0.0581], ["Ga", 0.3332, 0.5004, 0.0579], ["Ga", 0.4997, 0.8335, 0.0575], ["Ga", 0.4994, 0.3329, 0.0573], ["Ga", 0.6657, 0.6667, 0.0581], ["Ga", 0.8319, 0.9997, 0.0578], ["Ga", 0.6662, 0.1664, 0.0572], ["Ga", 0.8322, 0.4986, 0.0581], ["Ga", 0.0006, 0.8331, 0.058], ["Ga", 0.9993, 0.3329, 0.058], ["N", 0.0, 0.5, 0.072], ["N", 0.1667, 0.8333, 0.072], ["N", 0.0, 0.0, 0.072], ["N", 0.1667, 0.3333, 0.072], ["N", 0.3333, 0.6667, 0.072], ["N", 0.3333, 0.1667, 0.072], ["N", 0.5, 0.5, 0.072], ["N", 0.6667, 0.8333, 0.072], ["N", 0.5, 0.0, 0.072], ["N", 0.6667, 0.3333, 0.072], ["N", 0.8333, 0.6667, 0.072], ["N", 0.8333, 0.1667, 0.072], ["Ga", 0.0, 0.5, 0.1156], ["Ga", 0.1667, 0.8333, 0.1156], ["Ga", 0.0, 0.0, 0.1156], ["Ga", 0.1667, 0.3333, 0.1156], ["Ga", 0.3333, 0.6667, 0.1156], ["Ga", 0.3333, 0.1667, 0.1156], ["Ga", 0.5, 0.5, 0.1156], ["Ga", 0.6667, 0.8333, 0.1156], ["Ga", 0.5, 0.0, 0.1156], ["Ga", 0.6667, 0.3333, 0.1156], ["Ga", 0.8333, 0.6667, 0.1156], ["Ga", 0.8333, 0.1667, 0.1156], ["N", 0.1667, 0.6667, 0.1298], ["N", 0.3333, 1.0, 0.1298], ["N", 0.1667, 0.1667, 0.1298], ["N", 0.3333, 0.5, 0.1298], ["N", 0.5, 0.8333, 0.1298], ["N", 0.5, 0.3333, 0.1298], ["N", 0.6667, 0.6667, 0.1298], ["N", 0.8333, 1.0, 0.1298], ["N", 0.6667, 0.1667, 0.1298], ["N", 0.8333, 0.5, 0.1298], ["N", 0.0, 0.8333, 0.1298], ["N", 1.0, 0.3333, 0.1298], ["Ga", 0.1667, 0.6667, 0.1734], ["Ga", 0.3333, 1.0, 0.1734], ["Ga", 0.1667, 0.1667, 0.1734], ["Ga", 0.3333, 0.5, 0.1734], ["Ga", 0.5, 0.8333, 0.1734], ["Ga", 0.5, 0.3333, 0.1734], ["Ga", 0.6667, 0.6667, 0.1734], ["Ga", 0.8333, 1.0, 0.1734], ["Ga", 0.6667, 0.1667, 0.1734], ["Ga", 0.8333, 0.5, 0.1734], ["Ga", 0.0, 0.8333, 0.1734], ["Ga", 1.0, 0.3333, 0.1734], ["N", 0.0, 0.5, 0.1876], ["N", 0.1667, 0.8333, 0.1876], ["N", 0.0, 0.0, 0.1876], ["N", 0.1667, 0.3333, 0.1876], ["N", 0.3333, 0.6667, 0.1876], ["N", 0.3333, 0.1667, 0.1876], ["N", 0.5, 0.5, 0.1876], ["N", 0.6667, 0.8333, 0.1876], ["N", 0.5, 0.0, 0.1876], ["N", 0.6667, 0.3333, 0.1876], ["N", 0.8333, 0.6667, 0.1876], ["N", 0.8333, 0.1667, 0.1876], ["Ga", 0.0, 0.5, 0.2312], ["Ga", 0.1667, 0.8333, 0.2312], ["Ga", 0.0, 0.0, 0.2312], ["Ga", 0.1667, 0.3333, 0.2312], ["Ga", 0.3333, 0.6667, 0.2312], ["Ga", 0.3333, 0.1667, 0.2312], ["Ga", 0.5, 0.5, 0.2312], ["Ga", 0.6667, 0.8333, 0.2312], ["Ga", 0.5, 0.0, 0.2312], ["Ga", 0.6667, 0.3333, 0.2312], ["Ga", 0.8333, 0.6667, 0.2312], ["Ga", 0.8333, 0.1667, 0.2312], ["N", 0.1667, 0.6667, 0.2454], ["N", 0.3333, 1.0, 0.2454], ["N", 0.1667, 0.1667, 0.2454], ["N", 0.3333, 0.5, 0.2454], ["N", 0.5, 0.8333, 0.2454], ["N", 0.5, 0.3333, 0.2454], ["N", 0.6667, 0.6667, 0.2454], ["N", 0.8333, 1.0, 0.2454], ["N", 0.6667, 0.1667, 0.2454], ["N", 0.8333, 0.5, 0.2454], ["N", 0.0, 0.8333, 0.2454], ["N", 1.0, 0.3333, 0.2454], ["H", 0.3333, 1.0, 0.2681], ["H", 0.1667, 0.1667, 0.2681], ["H", 0.3333, 0.5, 0.2681], ["H", 0.5, 0.8333, 0.2681], ["H", 0.6667, 0.6667, 0.2681], ["H", 0.6667, 0.1667, 0.2681], ["H", 0.8333, 0.5, 0.2681], ["H", 0.0, 0.8333, 0.2681], ["H", 1.0, 0.3333, 0.2681], ["O", 0.1497, 0.3385, 0.8454], ["Lu", 0.1763, 0.5342, 0.8709], ["Lu", 0.775, 0.8658, 0.7516], ["O", 0.8313, 0.1656, 0.9576], ["Lu", 0.3624, 0.6777, 0.7511], ["O", 0.4181, 0.5449, 0.781], ["Lu", 0.6662, 0.9913, 0.9343], ["O", 0.5196, 0.354, 0.7196], ["O", 0.011, 0.0091, 0.6636], ["O", 0.9871, 0.9743, 0.7799], ["O", 0.8667, 0.3663, 0.7757], ["O", 0.899, 0.0444, 0.7256], ["O", 0.4987, 0.5127, 0.9596], ["Ga", 0.858, 0.3666, 0.6867], ["Lu", 0.0023, 0.8275, 0.9434], ["O", 0.4441, 0.0109, 0.8311], ["O", 0.5123, 0.5147, 0.6662], ["O", 0.9695, 0.9895, 0.8462], ["Lu", 0.6614, 0.5108, 0.936], ["O", 0.6346, 0.8941, 0.8579], ["O", 0.1334, 0.1597, 0.8963], ["Lu", 0.942, 0.797, 0.8094], ["O", 0.1265, 0.2978, 0.7794], ["Lu", 0.8167, 0.328, 0.9272], ["O", 0.1074, 0.8182, 0.843], ["O", 0.1794, 0.3473, 0.6643], ["O", 0.6543, 0.3265, 0.8381], ["O", 0.8381, 0.6676, 0.6625], ["O", 0.9701, 0.8262, 0.8978], ["Lu", 0.4551, 0.1613, 0.931], ["O", 0.3441, 0.5081, 0.7187], ["O", 0.3225, 0.975, 0.9023], ["Lu", 0.2366, 0.4876, 0.8068], ["O", 0.2109, 0.6836, 0.7194], ["O", 0.4757, 0.4452, 0.8404], ["O", 0.3442, 0.6873, 0.6675], ["O", 0.5511, 0.8369, 0.7275], ["Lu", 0.6493, 0.9493, 0.8117], ["O", 0.8398, 0.4925, 0.718], ["Ga", 0.3226, 0.8388, 0.934], ["O", 0.9938, 0.5042, 0.8475], ["O", 0.4521, 0.8738, 0.78], ["Ga", 0.3208, 0.8373, 0.6898], ["O", 0.3026, 0.5006, 0.9026], ["O", 0.2723, 0.1618, 0.8456], ["O", 0.7057, 0.7945, 0.798], ["O", 0.3217, 0.6748, 0.9579], ["O", 0.4807, 0.9943, 0.9575], ["O", 0.3642, 0.1821, 0.6644], ["Lu", 0.3277, 0.3219, 0.689], ["O", 0.7302, 0.0359, 0.7684], ["Lu", 0.4474, 0.2093, 0.819], ["Lu", 0.9759, 0.6524, 0.8755], ["Lu", 0.1641, 0.4996, 0.692], ["O", 0.0203, 0.8115, 0.7269], ["Lu", 0.112, 0.1432, 0.8112], ["O", 0.801, 0.4897, 0.9018], ["Lu", 0.6995, 0.3749, 0.7535], ["O", 0.1782, 0.8232, 0.9589], ["O", 0.8237, 0.6118, 0.7806], ["O", 0.6483, 0.3236, 0.9567], ["O", 0.4649, 0.8312, 0.9107], ["O", 0.1837, 0.836, 0.6648], ["Lu", 0.8591, 0.0466, 0.6819], ["O", 0.6914, 0.6932, 0.7191], ["O", 0.4813, 0.9849, 0.6672], ["O", 0.8368, 0.0156, 0.9043], ["Lu", 0.5038, 0.1572, 0.6947], ["Lu", 0.1592, 0.9951, 0.7512], ["O", 0.9963, 0.3306, 0.9041], ["Lu", 0.6137, 0.5711, 0.8035], ["Lu", 0.1548, 0.9897, 0.8744], ["Lu", 0.5352, 0.7018, 0.6912], ["O", 0.8283, 0.1567, 0.8304], ["O", 0.7914, 0.6619, 0.8459], ["Lu", 0.3605, 0.343, 0.7564], ["O", 0.6398, 0.818, 0.9587], ["O", 0.9661, 0.4737, 0.9594], ["Lu", 0.009, 0.833, 0.6822], ["O", 0.3774, 0.97, 0.7225], ["O", 0.9872, 0.9902, 0.9615], ["Lu", 0.5049, 0.9758, 0.8746], ["O", 0.6883, 0.8608, 0.6642], ["O", 0.0053, 0.5049, 0.6643], ["O", 0.6392, 0.1413, 0.9048], ["O", 0.1223, 0.8218, 0.782], ["Lu", 0.9278, 0.2224, 0.7537], ["O", 0.282, 0.1534, 0.7855], ["O", 0.9764, 0.3434, 0.7144], ["Lu", 0.1451, 0.5024, 0.9372], ["Lu", 0.6903, 0.529, 0.6937], ["Lu", 0.9507, 0.1654, 0.8688], ["Lu", 0.6431, 0.4668, 0.8688], ["Lu", 0.0228, 0.1606, 0.9354], ["O", 0.8305, 0.2032, 0.6637], ["Lu", 0.8394, 0.3477, 0.8219], ["O", 0.684, 0.3397, 0.6683], ["O", 0.4886, 0.3362, 0.9018], ["O", 0.1413, 0.6557, 0.9036], ["Lu", 0.3166, 0.3376, 0.8773], ["Lu", 0.0219, 0.6412, 0.7518], ["O", 0.5418, 0.3678, 0.7824], ["Ga", 0.5538, 0.992, 0.7464], ["O", 0.183, 0.6111, 0.78], ["O", 0.2312, 0.1834, 0.7253], ["O", 0.8279, 0.66, 0.9613], ["O", 0.6387, 0.6411, 0.9011], ["Lu", 0.4813, 0.6534, 0.9294], ["O", 0.1526, 0.3401, 0.9606], ["O", 0.3039, 0.6643, 0.8372], ["Lu", 0.2703, 0.811, 0.8114], ["O", 0.3059, 0.1516, 0.9589], ["O", 0.6436, 0.1773, 0.7325], ["Lu", 0.7767, 0.8285, 0.8753]]}, "structure_after_r2scan": {"lattice_angstrom": [[9.567, 5.524, 0.0], [-9.567, 5.524, 0.0], [0.0, 0.0, 44.941]], "sites_fractional": [["Ga", 0.0007, 0.5027, 0.6235], ["Ga", 0.1725, 0.8334, 0.6224], ["Ga", 0.0054, 0.0052, 0.6228], ["Ga", 0.1665, 0.3357, 0.6234], ["Ga", 0.3346, 0.6696, 0.6251], ["Ga", 0.3362, 0.1685, 0.6234], ["Ga", 0.5027, 0.5042, 0.6243], ["Ga", 0.672, 0.8401, 0.6239], ["Ga", 0.498, 0.9979, 0.6262], ["Ga", 0.6669, 0.3339, 0.6255], ["Ga", 0.8354, 0.6691, 0.6236], ["Ga", 0.8319, 0.1754, 0.6227], ["N", 0.169, 0.6657, 0.6092], ["N", 0.3359, 0.002, 0.6095], ["N", 0.1706, 0.1711, 0.6094], ["N", 0.336, 0.504, 0.6104], ["N", 0.5016, 0.8348, 0.6106], ["N", 0.504, 0.3383, 0.6103], ["N", 0.6693, 0.6713, 0.6101], ["N", 0.8377, 0.0079, 0.6101], ["N", 0.6609, 0.1662, 0.6101], ["N", 0.8324, 0.5002, 0.61], ["N", 0.0039, 0.836, 0.6099], ["N", 0.0013, 0.3367, 0.609], ["Ga", 0.1672, 0.666, 0.5662], ["Ga", 0.3343, 0.0006, 0.5665], ["Ga", 0.1675, 0.1675, 0.5663], ["Ga", 0.334, 0.5011, 0.5669], ["Ga", 0.4999, 0.8337, 0.567], ["Ga", 0.5012, 0.3344, 0.5668], ["Ga", 0.6668, 0.6672, 0.5667], ["Ga", 0.8338, 0.0012, 0.5665], ["Ga", 0.6648, 0.1663, 0.5668], ["Ga", 0.8328, 0.4995, 0.5667], ["Ga", 0.0006, 0.8335, 0.5664], ["Ga", 0.0004, 0.3339, 0.5661], ["N", 0.0, 0.5, 0.5523], ["N", 0.1667, 0.8333, 0.5523], ["N", 0.0, 0.0, 0.5523], ["N", 0.1667, 0.3333, 0.5523], ["N", 0.3333, 0.6667, 0.5523], ["N", 0.3333, 0.1667, 0.5523], ["N", 0.5, 0.5, 0.5523], ["N", 0.6667, 0.8333, 0.5523], ["N", 0.5, 0.0, 0.5523], ["N", 0.6667, 0.3333, 0.5523], ["N", 0.8333, 0.6667, 0.5523], ["N", 0.8333, 0.1667, 0.5523], ["Ga", 0.0, 0.5, 0.5087], ["Ga", 0.1667, 0.8333, 0.5087], ["Ga", 0.0, 0.0, 0.5087], ["Ga", 0.1667, 0.3333, 0.5087], ["Ga", 0.3333, 0.6667, 0.5087], ["Ga", 0.3333, 0.1667, 0.5087], ["Ga", 0.5, 0.5, 0.5087], ["Ga", 0.6667, 0.8333, 0.5087], ["Ga", 0.5, 0.0, 0.5087], ["Ga", 0.6667, 0.3333, 0.5087], ["Ga", 0.8333, 0.6667, 0.5087], ["Ga", 0.8333, 0.1667, 0.5087], ["N", 0.1667, 0.6667, 0.4945], ["N", 0.3333, 1.0, 0.4945], ["N", 0.1667, 0.1667, 0.4945], ["N", 0.3333, 0.5, 0.4945], ["N", 0.5, 0.8333, 0.4945], ["N", 0.5, 0.3333, 0.4945], ["N", 0.6667, 0.6667, 0.4945], ["N", 0.8333, 1.0, 0.4945], ["N", 0.6667, 0.1667, 0.4945], ["N", 0.8333, 0.5, 0.4945], ["N", 0.0, 0.8333, 0.4945], ["N", 1.0, 0.3333, 0.4945], ["Ga", 0.1667, 0.6667, 0.4509], ["Ga", 0.3333, 1.0, 0.4509], ["Ga", 0.1667, 0.1667, 0.4509], ["Ga", 0.3333, 0.5, 0.4509], ["Ga", 0.5, 0.8333, 0.4509], ["Ga", 0.5, 0.3333, 0.4509], ["Ga", 0.6667, 0.6667, 0.4509], ["Ga", 0.8333, 1.0, 0.4509], ["Ga", 0.6667, 0.1667, 0.4509], ["Ga", 0.8333, 0.5, 0.4509], ["Ga", 0.0, 0.8333, 0.4509], ["Ga", 1.0, 0.3333, 0.4509], ["N", 0.0, 0.5, 0.4367], ["N", 0.1667, 0.8333, 0.4367], ["N", 0.0, 0.0, 0.4367], ["N", 0.1667, 0.3333, 0.4367], ["N", 0.3333, 0.6667, 0.4367], ["N", 0.3333, 0.1667, 0.4367], ["N", 0.5, 0.5, 0.4367], ["N", 0.6667, 0.8333, 0.4367], ["N", 0.5, 0.0, 0.4367], ["N", 0.6667, 0.3333, 0.4367], ["N", 0.8333, 0.6667, 0.4367], ["N", 0.8333, 0.1667, 0.4367], ["Ga", 0.0, 0.5, 0.3932], ["Ga", 0.1667, 0.8333, 0.3932], ["Ga", 0.0, 0.0, 0.3932], ["Ga", 0.1667, 0.3333, 0.3932], ["Ga", 0.3333, 0.6667, 0.3932], ["Ga", 0.3333, 0.1667, 0.3932], ["Ga", 0.5, 0.5, 0.3932], ["Ga", 0.6667, 0.8333, 0.3932], ["Ga", 0.5, 0.0, 0.3932], ["Ga", 0.6667, 0.3333, 0.3932], ["Ga", 0.8333, 0.6667, 0.3932], ["Ga", 0.8333, 0.1667, 0.3932], ["N", 0.1667, 0.6667, 0.3789], ["N", 0.3333, 1.0, 0.3789], ["N", 0.1667, 0.1667, 0.3789], ["N", 0.3333, 0.5, 0.3789], ["N", 0.5, 0.8333, 0.3789], ["N", 0.5, 0.3333, 0.3789], ["N", 0.6667, 0.6667, 0.3789], ["N", 0.8333, 1.0, 0.3789], ["N", 0.6667, 0.1667, 0.3789], ["N", 0.8333, 0.5, 0.3789], ["N", 0.0, 0.8333, 0.3789], ["N", 1.0, 0.3333, 0.3789], ["H", 0.3333, 1.0, 0.3562], ["H", 0.1667, 0.1667, 0.3562], ["H", 0.3333, 0.5, 0.3562], ["H", 0.5, 0.8333, 0.3562], ["H", 0.6667, 0.6667, 0.3562], ["H", 0.6667, 0.1667, 0.3562], ["H", 0.8333, 0.5, 0.3562], ["H", 0.0, 0.8333, 0.3562], ["H", 1.0, 0.3333, 0.3562], ["Ga", 0.9923, 0.4934, 0.0001], ["Ga", 0.1735, 0.8306, 0.0009], ["Ga", 0.9985, 0.9979, 0.0026], ["Ga", 0.166, 0.3323, 0.0017], ["Ga", 0.333, 0.666, 0.0002], ["Ga", 0.3274, 0.1632, 0.9986], ["Ga", 0.4975, 0.4975, 0.0], ["Ga", 0.6636, 0.8274, 0.9996], ["Ga", 0.4965, 0.9969, 0.9993], ["Ga", 0.6619, 0.3279, 0.9992], ["Ga", 0.8301, 0.662, 0.0025], ["Ga", 0.8342, 0.1654, 0.9997], ["N", 0.1631, 0.6598, 0.0142], ["N", 0.3336, 0.9993, 0.0146], ["N", 0.1648, 0.1653, 0.0152], ["N", 0.3333, 0.5004, 0.0145], ["N", 0.4982, 0.8321, 0.0142], ["N", 0.497, 0.3298, 0.0137], ["N", 0.6648, 0.6641, 0.0151], ["N", 0.8294, 0.9964, 0.0143], ["N", 0.6652, 0.1634, 0.0132], ["N", 0.8274, 0.4934, 0.0147], ["N", 0.0029, 0.8298, 0.0141], ["N", 0.9971, 0.3303, 0.015], ["Ga", 0.1661, 0.6654, 0.0577], ["Ga", 0.3339, 0.0006, 0.0576], ["Ga", 0.1673, 0.167, 0.0581], ["Ga", 0.3337, 0.5005, 0.0578], ["Ga", 0.4998, 0.8335, 0.0575], ["Ga", 0.4996, 0.3328, 0.0571], ["Ga", 0.6659, 0.6665, 0.058], ["Ga", 0.8322, 0.9997, 0.0577], ["Ga", 0.6664, 0.1663, 0.0571], ["Ga", 0.8323, 0.4984, 0.0579], ["Ga", 0.0009, 0.8329, 0.0579], ["Ga", 0.9994, 0.3328, 0.0579], ["N", 0.0, 0.5, 0.072], ["N", 0.1667, 0.8333, 0.072], ["N", 0.0, 0.0, 0.072], ["N", 0.1667, 0.3333, 0.072], ["N", 0.3333, 0.6667, 0.072], ["N", 0.3333, 0.1667, 0.072], ["N", 0.5, 0.5, 0.072], ["N", 0.6667, 0.8333, 0.072], ["N", 0.5, 0.0, 0.072], ["N", 0.6667, 0.3333, 0.072], ["N", 0.8333, 0.6667, 0.072], ["N", 0.8333, 0.1667, 0.072], ["Ga", 0.0, 0.5, 0.1156], ["Ga", 0.1667, 0.8333, 0.1156], ["Ga", 0.0, 0.0, 0.1156], ["Ga", 0.1667, 0.3333, 0.1156], ["Ga", 0.3333, 0.6667, 0.1156], ["Ga", 0.3333, 0.1667, 0.1156], ["Ga", 0.5, 0.5, 0.1156], ["Ga", 0.6667, 0.8333, 0.1156], ["Ga", 0.5, 0.0, 0.1156], ["Ga", 0.6667, 0.3333, 0.1156], ["Ga", 0.8333, 0.6667, 0.1156], ["Ga", 0.8333, 0.1667, 0.1156], ["N", 0.1667, 0.6667, 0.1298], ["N", 0.3333, 1.0, 0.1298], ["N", 0.1667, 0.1667, 0.1298], ["N", 0.3333, 0.5, 0.1298], ["N", 0.5, 0.8333, 0.1298], ["N", 0.5, 0.3333, 0.1298], ["N", 0.6667, 0.6667, 0.1298], ["N", 0.8333, 1.0, 0.1298], ["N", 0.6667, 0.1667, 0.1298], ["N", 0.8333, 0.5, 0.1298], ["N", 0.0, 0.8333, 0.1298], ["N", 1.0, 0.3333, 0.1298], ["Ga", 0.1667, 0.6667, 0.1734], ["Ga", 0.3333, 1.0, 0.1734], ["Ga", 0.1667, 0.1667, 0.1734], ["Ga", 0.3333, 0.5, 0.1734], ["Ga", 0.5, 0.8333, 0.1734], ["Ga", 0.5, 0.3333, 0.1734], ["Ga", 0.6667, 0.6667, 0.1734], ["Ga", 0.8333, 1.0, 0.1734], ["Ga", 0.6667, 0.1667, 0.1734], ["Ga", 0.8333, 0.5, 0.1734], ["Ga", 0.0, 0.8333, 0.1734], ["Ga", 1.0, 0.3333, 0.1734], ["N", 0.0, 0.5, 0.1876], ["N", 0.1667, 0.8333, 0.1876], ["N", 0.0, 0.0, 0.1876], ["N", 0.1667, 0.3333, 0.1876], ["N", 0.3333, 0.6667, 0.1876], ["N", 0.3333, 0.1667, 0.1876], ["N", 0.5, 0.5, 0.1876], ["N", 0.6667, 0.8333, 0.1876], ["N", 0.5, 0.0, 0.1876], ["N", 0.6667, 0.3333, 0.1876], ["N", 0.8333, 0.6667, 0.1876], ["N", 0.8333, 0.1667, 0.1876], ["Ga", 0.0, 0.5, 0.2312], ["Ga", 0.1667, 0.8333, 0.2312], ["Ga", 0.0, 0.0, 0.2312], ["Ga", 0.1667, 0.3333, 0.2312], ["Ga", 0.3333, 0.6667, 0.2312], ["Ga", 0.3333, 0.1667, 0.2312], ["Ga", 0.5, 0.5, 0.2312], ["Ga", 0.6667, 0.8333, 0.2312], ["Ga", 0.5, 0.0, 0.2312], ["Ga", 0.6667, 0.3333, 0.2312], ["Ga", 0.8333, 0.6667, 0.2312], ["Ga", 0.8333, 0.1667, 0.2312], ["N", 0.1667, 0.6667, 0.2454], ["N", 0.3333, 1.0, 0.2454], ["N", 0.1667, 0.1667, 0.2454], ["N", 0.3333, 0.5, 0.2454], ["N", 0.5, 0.8333, 0.2454], ["N", 0.5, 0.3333, 0.2454], ["N", 0.6667, 0.6667, 0.2454], ["N", 0.8333, 1.0, 0.2454], ["N", 0.6667, 0.1667, 0.2454], ["N", 0.8333, 0.5, 0.2454], ["N", 0.0, 0.8333, 0.2454], ["N", 1.0, 0.3333, 0.2454], ["H", 0.3333, 1.0, 0.2681], ["H", 0.1667, 0.1667, 0.2681], ["H", 0.3333, 0.5, 0.2681], ["H", 0.5, 0.8333, 0.2681], ["H", 0.6667, 0.6667, 0.2681], ["H", 0.6667, 0.1667, 0.2681], ["H", 0.8333, 0.5, 0.2681], ["H", 0.0, 0.8333, 0.2681], ["H", 1.0, 0.3333, 0.2681], ["O", 0.1627, 0.3357, 0.8462], ["Lu", 0.1875, 0.5298, 0.8709], ["Lu", 0.8218, 0.8235, 0.7513], ["O", 0.8376, 0.1618, 0.9578], ["Lu", 0.3588, 0.6695, 0.7506], ["O", 0.4258, 0.5426, 0.7809], ["Lu", 0.6775, 0.9877, 0.934], ["O", 0.5136, 0.3479, 0.7191], ["O", 0.0076, 0.0045, 0.6642], ["O", 0.0051, 0.9753, 0.7814], ["O", 0.8826, 0.381, 0.7734], ["O", 0.8742, 0.0161, 0.7284], ["O", 0.5063, 0.51, 0.9594], ["Ga", 0.8481, 0.3551, 0.6857], ["Lu", 0.0077, 0.8244, 0.9432], ["O", 0.4543, 0.0083, 0.8306], ["O", 0.5096, 0.5138, 0.6662], ["O", 0.9825, 0.9834, 0.8464], ["Lu", 0.6693, 0.5072, 0.9357], ["O", 0.6497, 0.8955, 0.8576], ["O", 0.146, 0.1552, 0.8964], ["Lu", 0.9621, 0.8029, 0.8118], ["O", 0.1355, 0.2964, 0.7807], ["Lu", 0.8238, 0.3228, 0.9269], ["O", 0.122, 0.8133, 0.8436], ["O", 0.1721, 0.3448, 0.6642], ["O", 0.6705, 0.3198, 0.8372], ["O", 0.8439, 0.6758, 0.6644], ["O", 0.9797, 0.8215, 0.8974], ["Lu", 0.4625, 0.1576, 0.931], ["O", 0.3374, 0.5051, 0.7185], ["O", 0.3313, 0.9711, 0.9025], ["Lu", 0.2469, 0.4851, 0.8072], ["O", 0.1966, 0.674, 0.7205], ["O", 0.488, 0.4359, 0.84], ["O", 0.335, 0.6781, 0.6674], ["O", 0.5001, 0.8409, 0.7206], ["Lu", 0.6676, 0.9463, 0.8112], ["O", 0.8316, 0.4783, 0.7171], ["Ga", 0.3307, 0.8355, 0.9343], ["O", 0.0016, 0.4962, 0.8475], ["O", 0.4658, 0.8622, 0.7801], ["Ga", 0.315, 0.8302, 0.69], ["O", 0.3101, 0.4942, 0.9031], ["O", 0.2851, 0.157, 0.8456], ["O", 0.7163, 0.7947, 0.7956], ["O", 0.3279, 0.672, 0.9581], ["O", 0.488, 0.9917, 0.9575], ["O", 0.3512, 0.1816, 0.6637], ["Lu", 0.3198, 0.322, 0.6894], ["O", 0.7382, 0.0707, 0.7714], ["Lu", 0.4605, 0.2083, 0.8187], ["Lu", 0.9872, 0.6465, 0.876], ["Lu", 0.1538, 0.4938, 0.6925], ["O", 0.9939, 0.8076, 0.73], ["Lu", 0.1267, 0.1424, 0.8115], ["O", 0.8112, 0.4868, 0.9019], ["Lu", 0.6949, 0.3515, 0.7517], ["O", 0.1842, 0.8216, 0.959], ["O", 0.8356, 0.6359, 0.7792], ["O", 0.6544, 0.3196, 0.9568], ["O", 0.4734, 0.8281, 0.9107], ["O", 0.1747, 0.8158, 0.6631], ["Lu", 0.8598, 0.0459, 0.684], ["O", 0.6702, 0.679, 0.72], ["O", 0.4721, 0.9811, 0.667], ["O", 0.8483, 0.0099, 0.9048], ["Lu", 0.4789, 0.1438, 0.6942], ["Lu", 0.1785, 0.9947, 0.7499], ["O", 0.0036, 0.3235, 0.9048], ["Lu", 0.6246, 0.5724, 0.8034], ["Lu", 0.168, 0.9858, 0.8748], ["Lu", 0.5297, 0.7022, 0.6906], ["O", 0.8521, 0.1551, 0.8292], ["O", 0.8005, 0.6579, 0.8456], ["Lu", 0.3705, 0.344, 0.7563], ["O", 0.6441, 0.8149, 0.9591], ["O", 0.972, 0.4707, 0.9594], ["Lu", 0.0229, 0.8392, 0.6842], ["O", 0.3007, 0.9648, 0.7148], ["O", 0.993, 0.9871, 0.9617], ["Lu", 0.5158, 0.9727, 0.8742], ["O", 0.6883, 0.8616, 0.6648], ["O", 0.9971, 0.4953, 0.6642], ["O", 0.6481, 0.1373, 0.9048], ["O", 0.1353, 0.8187, 0.7818], ["Lu", 0.9432, 0.2123, 0.7538], ["O", 0.2982, 0.1539, 0.7846], ["O", 0.9636, 0.3179, 0.7131], ["Lu", 0.1513, 0.4987, 0.9374], ["Lu", 0.6863, 0.5248, 0.6934], ["Lu", 0.9622, 0.1609, 0.8691], ["Lu", 0.6564, 0.458, 0.8678], ["Lu", 0.0354, 0.1588, 0.9353], ["O", 0.8208, 0.193, 0.6635], ["Lu", 0.8548, 0.3416, 0.8202], ["O", 0.6747, 0.3338, 0.6679], ["O", 0.5011, 0.3326, 0.9015], ["O", 0.1505, 0.6511, 0.9036], ["Lu", 0.3287, 0.3339, 0.8775], ["Lu", 0.019, 0.6283, 0.7546], ["O", 0.5583, 0.3718, 0.7819], ["Ga", 0.5764, 0.9857, 0.749], ["O", 0.1869, 0.6049, 0.7809], ["O", 0.2203, 0.1877, 0.7264], ["O", 0.834, 0.6579, 0.9615], ["O", 0.6476, 0.6392, 0.9014], ["Lu", 0.4888, 0.6498, 0.929], ["O", 0.1585, 0.3373, 0.9612], ["O", 0.3147, 0.6618, 0.8376], ["Lu", 0.2823, 0.8084, 0.8119], ["O", 0.3135, 0.1506, 0.9588], ["O", 0.6009, 0.1488, 0.7329], ["Lu", 0.7874, 0.8232, 0.8757]]}, "definitions": "The barrier for holes is the channel's valence edge less the insulator's, and that for electrons is the insulator's conduction edge less the channel's. By our own rule, the glass's valence edge passes over one filled level for every 20 anions, which in oxides usually puts it 0.2 to 0.7 eV under the highest, and with nitrogen can put it further. Its conduction edge passes over up to as many empty levels that are spread over fewer than ten atoms.", "run_times": ["r²SCAN and HSE06 on the channel's crystal (4 atoms): 11 s on 16 vCPUs (Intel Xeon).", "melt, quench and vibrations of the glass with PET-MAD, 6 runs (100 atoms): 2,247 to 3,230 s each on 4 vCPUs (AMD EPYC).", "r²SCAN relaxation of the glass in the DFT code, 6 runs (100 atoms): 243 to 832 s each on 16 vCPUs (AMD EPYC, Intel Xeon).", "levels of the glass in the DFT code, once with HSE06 and twice with dielectric-dependent PBE0, 6 runs (100 atoms): 797 to 1,416 s each on 16 vCPUs (Intel Xeon).", "melt and quench of the insulator on the channel with PET-MAD, 10 runs (282 atoms): 1,160 to 3,391 s each on 16 vCPUs (AMD EPYC).", "r²SCAN relaxation of the stack in the DFT code, 10 runs (372 atoms): 436 to 831 s each on 16 vCPUs (Intel Xeon)."]}